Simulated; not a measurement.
{"formula": "Ti3Pd4Al2", "space_group": "C2/m", "property": "orbital make-up of the electronic states", "method": {"name": "r²SCAN, with Löwdin's projections of the states", "program": "our DFT code", "known_error": "In our tests on 61 crystals, our DFT code and VASP agreed within 0.05 eV on a centre and 1 point on a share nine times in ten, but another choice of orbitals often changes a share by 10 to 60% of itself, and typically moves a centre by 0.1 eV, or by 0.3 for an early metal's d and 0.7 for a metal's p."}, "notes": ["Our DFT code projects the states on free atoms' orbitals, made orthogonal by Löwdin's method, and our own script averages over energy, so counts and shares are approximate.", "A shell's centre is the mean energy of the middle 80% of its filled states, over all its element's atoms, and its marks are the means around their 10% and 90% points. Its count includes its share of the bonds, so a formally empty shell has one too.", "Energies are from the Fermi level, and states are counted down to −12 eV, or −17 for Ti 3d and Al 3p. A shell may have gaps between its marks, so its centre is a mean and needn't be a level. Weight in a distant band can pull a mark far out, and the centre too.", "Densities of states are of both spins, and are converged to about 5%, except beside narrow peaks and in dips. Those at the Fermi level are averaged over about 0.1 eV, so beside a steep edge they take in its tail.", "The rest of the states lies in shells that aren't named, such as most elements' outer s, or in no orbital, as between the atoms. Most metals' empty p shells aren't projected on, so their neighbours' counts and shares take in part of that weight.", "The remaining notes are on the crystal's structure and ground state.", "r²SCAN can give a metal moments that are too large, or that the real one lacks, and can choose the wrong order."], "caution": "The crystal's structure or ground state is in some doubt; see the notes after the results.", "structure": {"cell": {"a": 7.873, "b": 4.232, "c": 8.234, "beta": 95.33}, "sites": [["Ti", "2a", 0, 0, 0], ["Ti", "4i", 0.3256, 0, 0.4322], ["Pd", "4i", 0.0057, 0, 0.6725], ["Pd", "4i", 0.337, 0, 0.0974], ["Al", "4i", 0.3366, 0, 0.7778]], "relaxed_in": "r²SCAN", "starting_structure": "a calculated one from the Alexandria database"}, "values": {"filled_shells": {"Ti 3d": {"electrons_per_atom": 2.8, "centre_eV": -2.01, "lower_mark_eV": -5.0, "upper_mark_eV": -0.3}, "Pd 4d": {"electrons_per_atom": 9.2, "centre_eV": -3.97, "lower_mark_eV": -5.3, "upper_mark_eV": -2.3}, "Al 3p": {"electrons_per_atom": 2.5, "centre_eV": -3.19, "lower_mark_eV": -5.8, "upper_mark_eV": -0.5}}, "states_at_the_fermi_level_per_eV_per_atom": 0.54, "mean_states_per_eV_per_atom_in_ranges_from_the_fermi_level": {"−1.5 to 0 eV": 0.63, "−0.3 to 0 eV": 0.6, "0 to 0.3 eV": 0.6, "0 to 1.5 eV": 0.88}, "shares_at_the_fermi_level_percent": {"Ti 3d": 55, "Pd 4d": 23, "Al 3p": 13, "the rest": 9}, "states_at_the_fermi_level_per_eV_per_atom_of_its_element": {"Ti 3d": 0.88, "Pd 4d": 0.27, "Al 3p": 0.33}}, "ground_state": {"method": "r²SCAN", "program": "our DFT code", "energy_above_hull_meV_per_atom": 10, "magnetic_order": "antiferromagnetic"}, "notes_on_the_results": {"notes": ["Within 1.5 eV of the Fermi level the density of states, per eV and atom and averaged over about 0.1 eV, is highest (1.37) at +1.10 eV. Within 1.5 eV of the Fermi level it is lowest (0.45) at the lower end of that range.", "The remaining notes are on the crystal's structure and ground state.", "Against the structure on which the magnetic orders were first compared, the lowest one's relaxation strains the crystal by up to 5.3% and shifts atoms by up to 0.05 Å."]}, "run_times": {"this_property": ["Our DFT code, r²SCAN single point with density of states (18 atoms, 225 k-points, 1,152-point k-mesh for the density of states, spin-polarised): 2.9 min on 16 vCPUs (AMD EPYC)."]}}